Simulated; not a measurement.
{"formula": "Y6MgAl5", "space_group": "Cmmm", "property": "relaxed structure and formation energy", "method": {"name": "r²SCAN", "program": "dft", "known_error": "On alloys and other crystals with few anions or none in our tests, it missed measured formation enthalpies by 0.05 eV per atom and volumes by 1.5% on average."}, "notes": ["A learned potential took the relaxation's first steps, and DFT finished it. No distortion of lower symmetry was looked for, except any that an order of spins or orbitals brings, so the crystal may be unstable against one.", "The hull is built from a list of measured and predicted phases of these elements, in the same method. Most of those were relaxed by a learned potential and then loosely by DFT, which in a few left the potential's cell as it was.", "In our tests the cohesive energies of 22 transition metals missed by 0.4 eV per atom on average, and a compound carries its elements' errors in proportion.", "The states at the Fermi level are averaged over about 0.1 eV.", "A label such as Y1 counts that element's sites, in the structure's order.", "The formation energy is relative to hcp Y (ferromagnetic in r²SCAN, unlike the real metal; the moments lower it by about 40 meV per atom), hcp Mg and fcc Al.", "Our list of phases has no other structure of this formula, so none was compared."], "values": {"formation_energy_eV_per_atom": -0.408, "energy_above_hull_meV_per_atom": 18, "cohesive_energy_eV_per_atom": 4.11, "band_gap_eV": 0.0, "states_at_fermi_level_per_eV_per_atom": 0.36, "unenhanced_sommerfeld_coefficient_mJ_per_K2_per_mol_of_atoms": 0.86, "density_g_per_cm3": 4.01, "volume_Å3_per_atom": 23.88, "magnetic_order": "none", "dimensions_of_bonding": 3, "is_polar": false, "nearest_neighbours_Å": {"Y–Al": 3.09, "Y–Mg": 3.17}, "neighbours": {"Y1": "6 Al (2 at 3.09, 2 at 3.10 and 2 at 3.11 Å), 2 Mg at 3.17 Å and 6 Y (1 at 3.52, 4 at 3.67 and 1 at 3.72 Å)", "Y2": "7 Al at 3.12 to 3.19 Å, 1 Mg at 3.19 Å and 6 Y at 3.56 to 3.67 Å", "Mg": "8 Y (4 at 3.17 and 4 at 3.19 Å)", "Al1": "8 Y (4 at 3.11 and 4 at 3.18 Å)", "Al2": "8 Y (2 at 3.09, 4 at 3.15 and 2 at 3.19 Å)", "Al3": "8 Y (2 at 3.10, 2 at 3.12 and 4 at 3.14 Å) [cube]"}, "shortest_distances_of_other_pairs_Å": {"Mg–Al": 3.56, "Al–Al": 3.62}, "lowest_mixture_of_other_formulas": [{"formula": "YAl", "space_group": "Pbcm", "share_of_atoms": 0.667, "formation_energy_eV_per_atom": -0.479, "structure_is_by_analogy": true}, {"formula": "Y2MgAl", "space_group": "Fm-3m", "share_of_atoms": 0.333, "formation_energy_eV_per_atom": -0.319, "structure_is_from": "the Materials Project"}], "energy_above_that_mixture_meV_per_atom": 18}, "structure": {"cell": {"a": 5.13, "b": 15.43, "c": 7.241}, "sites": [["Y", "4k", 0, 0, 0.2569], ["Y", "8n", 0, 0.3301, 0.2507], ["Mg", "2b", 0.5, 0, 0], ["Al", "2c", 0.5, 0, 0.5], ["Al", "4i", 0, 0.1599, 0], ["Al", "4j", 0, 0.1655, 0.5]], "relaxed_in": "r²SCAN", "before_relaxation": {"source": "a calculated one from the Alexandria database", "space_group": "Cmmm", "cell": {"a": 5.149, "b": 15.485, "c": 7.211}, "sites": [["Y", "4k", 0, 0, 0.2563], ["Y", "8n", 0, 0.3301, 0.2508], ["Mg", "2b", 0.5, 0, 0], ["Al", "2c", 0.5, 0, 0.5], ["Al", "4i", 0, 0.1603, 0], ["Al", "4j", 0, 0.1654, 0.5]]}}, "notes_on_the_results": {"notes": ["The relaxed crystal is itself among the listed phases, one from Alexandria.", "No lower state came from starting with parallel spins."]}, "run_times": {"relaxation_and_ground_state": ["The learned potential PET-MAD, first guess at the structure, which DFT may not use (12 atoms): 13 s on 4 vCPUs (AMD EPYC).", "r²SCAN single point, 2 runs (12 atoms): 12 s (144 k-points, light settings) and 32 s (48 k-points, spin-polarised) on 4 vCPUs (Intel Xeon).", "r²SCAN single point, 3 runs (12 atoms): from 7 s to 23 s (both of those: 144 k-points, spin-polarised, light settings) on 16 vCPUs, summing to 42 s.", "r²SCAN relaxation (12 atoms, 144 k-points, 5 steps): 37 s on 16 vCPUs (AMD EPYC).", "r²SCAN single point with band energies (12 atoms, 160 k-points, bands at 152 k-points): 8 s on 16 vCPUs (AMD EPYC).", "Together these used 27 vCPU-minutes."]}}